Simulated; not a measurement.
{"formula": "CsInNpF6", "space_group": "P312", "property": "relaxed structure and formation energy", "method": {"name": "r²SCAN+U (U = 1 eV on Np)", "program": "dft", "known_error": "On 18 oxides and halides of Np and Pu in our tests, each left out of the fit of its elements' energies, it missed measured formation enthalpies by 0.04 eV per atom on average, but, partly against estimated enthalpies, it put some halides 0.05 to 0.27 too low."}, "notes": ["A learned potential took the relaxation's first steps, and DFT finished it. No distortion of lower symmetry was looked for, except any that an order of spins or orbitals brings, so the crystal may be unstable against one.", "The values with spin–orbit coupling rest on a further run, with no atom moved and the spins started along c. All the others leave it out.", "The hull is built from a list of measured and predicted phases of these elements, in the same method. Most of those were relaxed by a learned potential and then loosely by DFT, which in a few left the potential's cell as it was.", "The energies of the metals with a U, and of O₂, F₂ and Cl₂, each have a shift that is fitted to measured formation enthalpies.", "In our tests on halides, partly against estimated enthalpies, the method favoured trivalent Np too much, by up to 0.25 eV per atom, which bears on the energy above the hull.", "The formation energy is relative to bcc Cs, tetragonal In, Np's fitted energy and F₂'s fitted energy.", "Our list of phases has no other structure of this formula, so none was compared.", "The moments on neptunium are the spins alone, without the orbital moment, which opposes the spin and is usually as large or larger. The real moments on neptunium, and their order, may be quite different, or they may vanish.", "Neptunium has no stable isotope, so this crystal is radioactive.", "The formation energy isn't corrected for spin–orbit coupling.", "In our tests on NpO₂ and PuO₂, the gap in r²SCAN+U was 0.9 to 1.4 eV too narrow (against the measured gaps in McCleskey et al., J. Appl. Phys. 113, 013515, 2013).", "With spin–orbit coupling a gap in r²SCAN+U is usually too narrow, so it needn't be nearer the real one than the gap without.", "r²SCAN+U can choose the wrong magnetic order, or give one to a crystal that really has none."], "caution": "Some of these results are doubtful; see the notes after them.", "values": {"formation_energy_eV_per_atom": -3.237, "energy_above_hull_meV_per_atom": 182, "band_gap_eV": 2.76, "gap_is_direct": true, "least_direct_gap_eV": 2.76, "density_g_per_cm3": 4.42, "volume_Å3_per_atom": 25.01, "magnetic_order": "ferromagnetic", "kind_of_order_is_decided_in_this_method": false, "net_moment_μB_per_formula_unit": 3.0, "band_gap_with_spin_orbit_eV": 2.63, "dimensions_of_bonding": 3, "is_polar": false, "nearest_neighbours_Å": {"Np–F": 2.18, "In–F": 2.73, "Cs–F": 3.03}, "neighbours": {"Cs": "6 F at 3.03 Å [CsF₆ octahedron, angles 77 to 97°]", "In": "6 F at 2.73 Å", "Np": "6 F at 2.18 Å [NpF₆ octahedron, angles 84 to 93°]", "F": "1 Np at 2.18 Å, 1 In at 2.73 Å and 1 Cs at 3.03 Å"}, "shortest_distances_of_other_pairs_Å": {"In–Np": 3.92}, "lowest_mixture_of_other_formulas": [{"formula": "NpF3", "space_group": "P6_3cm", "share_of_atoms": 0.444, "formation_energy_eV_per_atom": -4.209, "structure_is_by_analogy": true}, {"formula": "Cs2InF5", "space_group": "Pnma", "share_of_atoms": 0.381, "formation_energy_eV_per_atom": -2.997, "structure_is_by_analogy": true}, {"formula": "CsIn2F6", "space_group": "Cm", "share_of_atoms": 0.143, "formation_energy_eV_per_atom": -2.844, "structure_is_from": "our own calculations"}, {"formula": "In", "share_of_atoms": 0.032}], "energy_above_that_mixture_meV_per_atom": 182}, "structure": {"cell": {"a": 6.795, "c": 5.629}, "sites": [["Cs", "1a", 0, 0, 0], ["In", "1d", "1/3", "2/3", 0.5], ["Np", "1f", "2/3", "1/3", 0.5], ["F", "6l", 0.4023, 0.0593, 0.7094]], "relaxed_in": "r²SCAN+U (U = 1 eV on Np)", "before_relaxation": {"source": "a calculated one from the Alexandria database", "space_group": "P312", "cell": {"a": 6.839, "c": 5.693}, "sites": [["Cs", "1a", 0, 0, 0], ["In", "1d", "1/3", "2/3", 0.5], ["Np", "1f", "2/3", "1/3", 0.5], ["F", "6l", 0.4035, 0.0619, 0.7079]]}}, "notes_on_the_results": {"notes": ["The lowest orders that were compared lie within 1 meV per magnetic atom of each other, so in this method the crystal would order only below about 10 K, if at all, unless other pairs of spins couple more strongly.", "Through its 6 F, In shares edges with 3 Np. Through its 6 F, Np shares edges with 3 In. That count leaves out Cs.", "The magnetic order is undecided, since the lowest states are too close to rank with confidence.", "The gap depends on the order: in r²SCAN+U and on the same k-points, another state, with opposed spins and no net moment, has a gap that is 0.06 eV wider.", "Occupations of the f shells' natural orbitals, out of 1 for each spin, with U = 1 eV on Np: Np, majority 1.00 × 3, 0.12, 0.11 × 2, 0.00 and minority 0.10, 0.09 × 2, 0.03 × 3, 0.00. These 5f orbitals are found without spin–orbit coupling, which would mix them, so the real states are combinations of them.", "The electrons with a U may settle in several states, and this is the lowest that a search found in this cell.", "The band gap is direct, at A. Both edges of the gap belong to the majority spin. The conduction bands are as low at L, to within 0.01 eV."]}, "run_times": {"relaxation_and_ground_state": ["The learned potential PET-OMat, first guess at the structure, which DFT may not use (9 atoms): 12 s on 4 vCPUs (AMD EPYC).", "r²SCAN+U single point, 7 runs: from 17 s (9 atoms, 36 k-points, light settings) to 43 s (9 atoms, 4×4×4 k-mesh, spin-polarised) on 4 vCPUs (Intel Xeon), summing to 3.1 min.", "r²SCAN+U single point, 2 runs (18 atoms, 32 k-points, spin-polarised, light settings): 16 to 19 s each on 16 vCPUs (Intel Xeon).", "r²SCAN+U search for the lowest filling of the orbitals, 2 runs (9 atoms, 12 k-points, spin-polarised, light settings): 13 to 56 s each on 4 vCPUs (Intel Xeon).", "r²SCAN+U relaxation (9 atoms, 4×4×4 k-mesh, spin-polarised, 12 steps): 4.8 min on 4 vCPUs (Intel Xeon).", "r²SCAN+U relaxation, 2 runs (spin-polarised, 2 steps): 63 s (9 atoms, 252 k-points) and 1.8 min (18 atoms, 126 k-points) on 16 vCPUs (Intel Xeon).", "r²SCAN+U single point with band energies (9 atoms, 252 k-points, bands at 46 k-points, spin-polarised): 45 s on 16 vCPUs (Intel Xeon).", "r²SCAN+U single point with band energies, 2 runs (9 atoms, spin-polarised): 43 s (36 k-points, bands at 13 k-points) and 1.8 min (252 k-points, bands at 15 k-points) on 4 vCPUs (Intel Xeon).", "r²SCAN+U+SOC single point with band energies, 2 runs (9 atoms, 36 k-points): 78 s (bands at 13 k-points) and 2.9 min (with a search for the band edges over many further k-points) on 16 vCPUs (Intel Xeon).", "Together these used 3.0 vCPU-hours."]}}